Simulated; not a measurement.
{"formula": "C4H6N4O3S2", "space_group": "P-1", "property": "spin–orbit splittings at the band edges", "method": {"name": "r²SCAN with spin–orbit coupling", "program": "dft", "known_error": "In our tests on 11 semiconductors with no atom heavier than tellurium, r²SCAN's split-off energies were typically 5% under the measured ones (in Carrier and Wei, arXiv:cond-mat/0403409), while its gaps are usually too narrow, and its spin splittings have had only one test against measurement (Sakano et al., arXiv:1205.3005)."}, "notes": ["The bands, and so the gap, were made self-consistent with spin–orbit coupling, with no atom moved.", "The crystal has an inversion, which with time reversal keeps every level twofold, so no band's spins are split.", "Coordinates of k are in the reciprocal axes of the conventional cell.", "The remaining notes are on the crystal's structure and ground state.", "In a crystal of molecules, the gap in r²SCAN+rVV10 was typically 35 to 45% narrower than by G₀W₀ in our tests."], "values": {"r²SCAN_gap_without_the_coupling_eV": 3.54, "r²SCAN_gap_with_the_coupling_eV": 3.54, "valence_top_at": "Γ", "conduction_bottom_at": "zone-boundary point k = (0.5, −0.5, 0)", "valence_spin_splitting_meV": 0, "valence_spin_splitting_coefficient_α_eV_Å": 0, "conduction_spin_splitting_meV": 0, "conduction_spin_splitting_coefficient_α_eV_Å": 0}, "structure": {"cell": {"a": 5.224, "b": 8.763, "c": 9.163, "alpha": 103.42, "beta": 99.73, "gamma": 99.81}, "sites": [["C", "2i", 0.0789, 0.1637, 0.3272], ["C", "2i", 0.1702, 0.822, 0.4817], ["C", "2i", 0.231, 0.6614, 0.2439], ["C", "2i", 0.4132, 0.6544, 0.1347], ["H", "2i", 0.0485, 0.3573, 0.1104], ["H", "2i", 0.0555, 0.8394, 0.0043], ["H", "2i", 0.3067, 0.5804, 0.0209], ["H", "2i", 0.429, 0.4034, 0.8247], ["H", "2i", 0.4633, 0.8867, 0.3726], ["H", "2i", 0.5076, 0.7736, 0.1298], ["O", "2i", 0.0366, 0.5542, 0.2333], ["O", "2i", 0.3136, 0.0352, 0.1191], ["O", "2i", 0.4988, 0.3201, 0.274], ["N", "2i", 0.0984, 0.2506, 0.064], ["N", "2i", 0.1074, 0.9646, 0.7021], ["N", "2i", 0.2509, 0.9575, 0.5925], ["N", "2i", 0.2984, 0.7962, 0.3641], ["S", "2i", 0.0969, 0.3091, 0.4954], ["S", "2i", 0.2757, 0.1912, 0.1918]], "relaxed_in": "r²SCAN+rVV10", "starting_structure": "a measured one from the Crystallography Open Database"}, "ground_state": {"method": "r²SCAN+rVV10", "program": "dft", "energy_above_hull_meV_per_atom": 236, "magnetic_order": "none"}, "notes_on_the_results": {"notes": ["Without the coupling, neither edge is a threefold level that lies clear of the other bands, so no split-off energy is given."]}, "run_times": {"this_property": ["r²SCAN single point, 2 runs (38 atoms): 9 s (30 k-points) and 23 s (112 k-points) on 16 vCPUs (Intel Xeon).", "r²SCAN single point with band energies, 3 runs (38 atoms, 30 k-points): from 12 s (bands at 30 k-points) to 37 s (bands at 113 k-points) on 16 vCPUs (Intel Xeon), summing to 63 s.", "r²SCAN+SOC single point with band energies (38 atoms, 30 k-points, with a search for the band edges over many further k-points): 38 s on 16 vCPUs (Intel Xeon).", "Together these used 35 vCPU-minutes."]}}